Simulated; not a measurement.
{"formula": "C9H12N2O", "space_group": "P2_1", "property": "Bader charges", "method": {"name": "r²SCAN+rVV10, with Bader's analysis of the density", "program": "our DFT code", "known_error": "In our tests on over 100 crystals, our DFT code's and VASP's mean charges of an element differed by 0.01 e in the median, and by about 0.3 e at most, in perchlorates, where our DFT code's match a calculation with all the electrons."}, "notes": ["Sites are numbered by element in the order of the structure's list, and are given only where an element's atoms differ by 0.05 e or more.", "A Bader charge is not an oxidation state: in a salt it's usually smaller, and in an alloy it also counts how the atoms share the space.", "Our own script averages the atoms' charges, and gives any maximum of the density on a bond between two like atoms of a non-metal or metalloid to those atoms.", "The remaining notes are on the crystal's structure and ground state.", "In a crystal of molecules, the gap in r²SCAN+rVV10 was typically 35 to 45% narrower than by G₀W₀ in our tests."], "values": {"mean_charges_e": {"C": 0.23, "H": 0.14, "O": -1.26, "N": -1.29}, "charges_of_unlike_sites_e": {"C1": -0.02, "C2": -0.05, "C3": -0.06, "C4": -0.04, "C5": 0.0, "C6": 1.49, "C7": 0.46, "C8": -0.03, "C9": 0.35, "H1": 0.04, "H2": 0.05, "H3": 0.03, "H4": 0.48, "H5": 0.02, "H6": 0.02, "H7": 0.04, "H8": 0.06, "H9": 0.02, "H10": 0.06, "H11": 0.44, "H12": 0.46}, "mean_basin_volumes_Å3": {"C": 9.6, "H": 5.5, "O": 16.5, "N": 14.5}}, "structure": {"cell": {"a": 9.571, "b": 4.938, "c": 9.612, "beta": 119.17}, "sites": [["C", "2a", 0.0351, 0.0094, 0.2536], ["C", "2a", 0.096, 1, 0.4169], ["C", "2a", 0.0995, 0.8391, 0.1836], ["C", "2a", 0.2187, 0.82, 0.5117], ["C", "2a", 0.2235, 0.6613, 0.2735], ["C", "2a", 0.2734, 0.7974, 0.6849], ["C", "2a", 0.2833, 0.6475, 0.4398], ["C", "2a", 0.2965, 0.4862, 0.1988], ["C", "2a", 0.3084, 0.0268, 0.926], ["H", "2a", 0.0622, 0.6461, 0.8179], ["H", "2a", 0.0448, 0.128, 0.4721], ["H", "2a", 0.0525, 0.8452, 0.0553], ["H", "2a", 0.2438, 0.205, 0.7049], ["H", "2a", 0.2381, 0.5172, 0.0705], ["H", "2a", 0.2024, 1.055, 0.9396], ["H", "2a", 0.2872, 0.2708, 0.2204], ["H", "2a", 0.3905, 0.1938, 0.9852], ["H", "2a", 0.4244, 0.529, 0.2475], ["H", "2a", 0.3665, 0.837, 0.9813], ["H", "2a", 0.4292, 0.3202, 0.4755], ["H", "2a", 0.4262, 0.4422, 0.6397], ["O", "2a", 0.3222, 0.5782, 0.7573], ["N", "2a", 0.2648, 0.0217, 0.7592], ["N", "2a", 0.4119, 0.4821, 0.5302]], "relaxed_in": "r²SCAN+rVV10", "starting_structure": "a measured one from the Crystallography Open Database"}, "ground_state": {"method": "r²SCAN+rVV10", "program": "our DFT code", "energy_above_hull_meV_per_atom": 115, "magnetic_order": "none"}, "notes_on_the_results": {"notes": ["The remaining notes are on the crystal's structure and ground state.", "Its volume ends 7% smaller than in the measured structure from which it began. The calculation leaves out thermal and zero-point expansion."]}, "run_times": {"this_property": ["Our DFT code, r²SCAN+rVV10 single point with Bader charges (48 atoms, 112 k-points): 42 s on 16 vCPUs (AMD EPYC)."]}}